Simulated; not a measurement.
{"title": "Co-reactant's ligand exchange, on α-cristobalite SiO₂(101) with 4.9 single silanols per nm²: first TiBr₄ binds at O–H and loses Br as HBr; and in this step H₂O replaces the grafted group's Br with OH, releasing HBr", "sort": "co-reactant's ligand exchange", "process": "Steps of this sort occur in a co-reactant's half-cycle of atomic layer deposition. These molecules and this surface are one of many combinations that were calculated for comparison, and need not be a working process.", "equation": "O–TiBr₃* + H₂O → O–TiBr₂(OH)* + HBr", "notation": "A star marks what is bound to the surface. The atoms before a grafted atom count the surface's hydrogens that its ligands have taken, and it may be bonded to more.", "surface": "α-cristobalite SiO₂(101) with 4.9 single silanols per nm², carrying the product of O–H* + TiBr₄ → O–TiBr₃* + HBr. Its Ti atom is bonded to one O of the face's own", "molecules": ["TiBr₄, titanium tetrabromide", "H₂O, water", "HBr, hydrogen bromide"], "series": [{"series": "on several surfaces: first TiBr₄ binds at X–H and loses Br as HBr; and in this step H₂O replaces the grafted group's Br with OH, releasing HBr", "what_changes": "the surface", "here": "α-cristobalite SiO₂(101) with 4.9 single silanols per nm²"}, {"series": "on α-cristobalite SiO₂(101) with 4.9 single silanols per nm²: first MBr₄ binds at O–H and loses Br as HBr; and in this step H₂O replaces the grafted group's Br with OH, releasing HBr", "what_changes": "the central atom M", "here": "Ti"}, {"series": "on α-cristobalite SiO₂(101) with 4.9 single silanols per nm²: first TiL₄ binds at O–H and loses L as HL; and in this step H₂O replaces the grafted group's L with OH, releasing HL", "what_changes": "the ligand L", "here": "Br"}, {"series": "on α-cristobalite SiO₂(101) with 4.9 single silanols per nm²: first TiBr₄ binds at O–H and loses Br as HBr; and in this step HY replaces the grafted group's Br with Y, releasing HBr", "what_changes": "the molecule HY", "here": "H₂O"}, {"series": "on α-cristobalite SiO₂(101) with 4.9 single silanols per nm²: first TiBr₄ binds at O–H and loses Br as HBr; and in this step H₂O replaces the grafted group's Br with OH, releasing HBr, with or without a helper, whose own adsorption counts in energies from the gas", "what_changes": "the helping molecule", "here": "none"}], "method": {"slab": "The slab was cut from the bulk crystal, with two sheets of tetrahedra. Its lowest layers are held at the bulk's places, and their cut bonds are capped with H. Its top was annealed with the learned potential PET-MAD-S 1.6, and r²SCAN+rVV10 then chose among several forms. The cell has r²SCAN+rVV10's own lattice constants. For this record DFT relaxed all but the 40 held atoms of the slab's 115 (TiSi₃₂H₁₅O₆₄Br₃), in a periodic cell of 12.86 by 12.86 Å at 99° (1.63 nm²) that is 25 Å high. Any DFT that went into making the slab beforehand, as for its lattice constants, was done in our DFT code, another plane-wave PAW code.", "dft": "Plane-wave PAW DFT in VASP 6.6.1, with a cutoff of 500 eV, the Γ point alone, Gaussian smearing of 0.01 eV and a dipole correction. Each gas is one molecule in a box, at the same cutoff. The PAW datasets are VASP's Br_GW, H_GW, O_GW_new, Si and Ti_sv_GW, whose projectors are applied in real space on slabs. Structures were converged on r²SCAN+rVV10's own forces, to 0.03 eV/Å unless a doubt says otherwise, by our optimiser, in which a learned potential only chooses the next point. Each energy is then a single point from a fresh start, with its total moment held at a whole number. Where a closed shell on a slab had orbitals that polarise easily, or a narrow gap, a start with opposed moments was tried too, and a triplet if that won, if the gap was narrow or, in r²SCAN+rVV10, if one atom had filled and empty levels close together. A molecule with a small gap was tried at other total moments. Other methods began from r²SCAN+rVV10's moments, and on a slab kept an open shell's total. The lowest state is given, and that search can miss a lower one. The values in HSE06-D3(BJ), rev-vdW-DF2 and RPBE are such single points on r²SCAN+rVV10's structures, and not those methods' own minima or saddles. RPBE has no dispersion term, so can put a state that dispersion binds, as it does a large adsorbed molecule, far too high. Short launches in RPBE start each run, seed its spins, and print the charges of r²SCAN+rVV10's orbitals, which they then hold still. Their energies and forces, of which VASP can warn, aren't used.", "search": "Paths were searched with the potential PET-MAD (PET-MAD-S 1.6, learned from r²SCAN without spin), with D3(BJ) added. From 9 choices of reacting atoms it relaxed 208 poses with the bonds half made, tried to climb from 32 of them to saddles, and drove the bonds from 20 other starts, and found 26 paths, repeats included. The choices were of these sorts: at the grafted Ti, with the molecule's hydrogen going straight to the Br; at the grafted Ti, with the molecule's proton passed on by an OH bonded to one Si. A second learned potential made 159 further searches for saddles and relaxed 200 poses of the adsorbed gas. 5 of the lowest paths were then tried in DFT. The record gives one that runs downhill from the gas if there is one, and otherwise the lowest, preferring those without side reactions. Each saddle has a negative curvature in DFT, and was followed down on both sides. A lower path, or another reaction altogether, may exist. Any barrier between the gas and the path's start wasn't searched for in DFT.", "clusters": "A value “on a cluster” is the slab's in HSE06-D3(BJ), plus the named method's less HSE06-D3(BJ)'s on H7Br3O3SiTi, which is cut from each structure around the reacting atoms, with H on its 4 cut bonds. A gas is its own cluster. Those runs are PySCF's, all-electron and scalar-relativistic (X2C), with density fitting and no counterpoise correction. The functionals are in x2c-TZVPPall with added diffuse functions, and the VV10 and rVV10 terms are evaluated on densities that were converged without them. CCSD(T) is on restricted Hartree–Fock orbitals in x2c-TZVPPall, with a frozen core, and without the empty natural orbitals that MP2 and HSE06 hardly fill. MP2 adds those orbitals and the step to x2c-QZVPPall with diffuse functions, without extrapolating. Whatever the cluster leaves out, such as most of a molecule's binding by dispersion, stays the hybrid's. As a test of the cut, the change from r²SCAN+rVV10 to HSE06-D3(BJ) in the barrier differs by 0.02 eV between cluster and slab, or 2% of that value. In six other cases, ωB97M-V's values on a cluster lay a mean 0.07 eV (6%) from its values on the whole slab in our DFT code, mostly binding more, and 0.19 eV (25%) for one adsorption.", "zero_point_terms": "They are harmonic, from the vibrations of 11 atoms at and around the reacting bonds, with all the others held. Each is for r²SCAN+rVV10's own states, and needn't suit a method whose value is between others. DFT's are from central differences of 0.03 Å, which soften the turning of an X–H, so that a free H₂'s or HF's reads up to about 200i cm⁻¹. "}, "known_errors": ["This sort of step missed our check against measurements. Against 4 measured apparent activation energies, of silanes with silica's OH and of water with Al–CH₃, with zero-point terms added, r²SCAN+rVV10 was off by 0.27 eV on average (31% of their mean size), and too low in 2. On the same structures the error was 0.26 eV (30%) in HSE06-D3(BJ), 0.28 eV (33%) in rev-vdW-DF2, 0.48 eV (56%) in RPBE. Of 5 differences over 0.3 eV between those cases, r²SCAN+rVV10 had the right sign in 3, and was off by 0.45 eV (55%) on average. One reference was measured in supercritical CO₂, and one is our slope through two measured rates. No barrier of a metal precursor, or on a nitride, was checked. As a rough test of energies, one molecule's ligand exchanges in r²SCAN+rVV10 released this share of a whole cycle's measured heat, which includes the film's condensation: 72% for Al₂O₃. These checks, and any counts of repeated searches, are from calculations in our DFT code, another code. On our DFT code's structures for 81 cases, VASP's barriers and energies differed from that code's by a mean 0.016 eV in r²SCAN+rVV10 (1.4% of their mean size), by 0.009 eV or less in HSE06-D3(BJ) and RPBE (under 1%), and by 0.031 eV in rev-vdW-DF2 (3%). In the 38 quickest of 64 cases that were repeated whole, r²SCAN+rVV10's values differed by a median 0.013 eV (1%). But three of those searches ended with another path or site, and had values up to fourfold, or 1.5 eV, apart.", "In 97 random steps of this kind, searched with one potential, a second search with twice the tries found a path more than 0.1 eV lower, or one with no barrier, in 16, where barriers averaged 0.9 eV. Three slower ones hadn't ended, and neither search can find a mechanism that wasn't among its routes.", "In our DFT code, a finer k-mesh moved barriers and reaction energies by under 0.01 eV on average (under 1%), and by 0.17 eV at most.", "Energies are electronic ones, extrapolated to no smearing, with no zero-point, thermal or entropy terms and no spin–orbit coupling. They hold for this slab and coverage, and the slab's size wasn't varied for this case."], "reacting_bonds": {"site_and_mechanism": "at the grafted Ti, with the molecule's proton passed on by an OH bonded to one Si", "bonds_to_form": ["Ti112–O116", "H117–O104", "H108–Br115"], "bonds_to_break": ["O116–H117", "O104–H108"], "bonds_free_to_break_or_stay": ["Ti112–Br115"]}, "outcome": "One saddle was found on the path. The path's largest rise is from the adsorbed complex to the products apart.", "values": [{"quantity": "barrier", "definition": "The energy of the saddle less that of the adsorbed complex. The path itself starts 0.06 eV above the latter, and no barrier between those two was calculated.", "eV": {"r²SCAN+rVV10": 0.91, "CCSD(T) on a cluster": 1.14, "HSE06-D3(BJ)": 0.95, "rev-vdW-DF2": 0.82, "RPBE": 0.8, "ωB97M-V on a cluster": 1.09}, "agreement": "The slab's 3 methods with dispersion span 0.13 eV, or 14% of r²SCAN+rVV10's value.", "zero_point_term_to_add_eV": {"r²SCAN+rVV10": -0.16}}, {"quantity": "saddle's energy from the gas", "definition": "The energy of the saddle less that of the reactants apart. It's negative where the saddle lies below the gas's level.", "eV": {"r²SCAN+rVV10": -0.16, "CCSD(T) on a cluster": 0.15, "HSE06-D3(BJ)": -0.04, "rev-vdW-DF2": -0.08, "RPBE": 0.5, "ωB97M-V on a cluster": 0.05}, "agreement": "The slab's 3 methods with dispersion agree on the sign, and span 0.12 eV, or 75% of r²SCAN+rVV10's value. RPBE, without dispersion, has the opposite sign to r²SCAN+rVV10. CCSD(T) on a cluster has the opposite sign to r²SCAN+rVV10. ωB97M-V on a cluster has the opposite sign to r²SCAN+rVV10.", "zero_point_term_to_add_eV": {"r²SCAN+rVV10": -0.03}}, {"quantity": "reverse barrier", "definition": "The energy of the saddle less that of the path's end.", "eV": {"r²SCAN+rVV10": 0.23, "CCSD(T) on a cluster": 0.46, "HSE06-D3(BJ)": 0.3, "rev-vdW-DF2": 0.25, "RPBE": 0.37, "ωB97M-V on a cluster": 0.42}, "agreement": "The slab's 3 methods with dispersion span 0.07 eV, or 30% of r²SCAN+rVV10's value.", "zero_point_term_to_add_eV": {"r²SCAN+rVV10": -0.02}}, {"quantity": "largest rise", "definition": "Each method's own largest rise from one state to a later one, between the reactants and the products, among the states that it calculated. In r²SCAN+rVV10 it's from the adsorbed complex to the products apart.", "eV": {"r²SCAN+rVV10": 1.09, "CCSD(T) on a cluster": 1.14, "HSE06-D3(BJ)": 1.1, "rev-vdW-DF2": 0.95, "RPBE": 0.8, "ωB97M-V on a cluster": 1.09}, "agreement": "The slab's 3 methods with dispersion span 0.15 eV, or 14% of r²SCAN+rVV10's value.", "zero_point_term_to_add_eV": {"r²SCAN+rVV10": -0.19}}, {"quantity": "adsorption energy", "definition": "The energy of the adsorbed complex less that of the reactants apart. It's negative where the gas binds, before it reacts. Only places near the reacting sites were searched.", "eV": {"r²SCAN+rVV10": -1.07, "CCSD(T) on a cluster": -0.99, "HSE06-D3(BJ)": -0.99, "rev-vdW-DF2": -0.9, "RPBE": -0.31, "ωB97M-V on a cluster": -1.04}, "agreement": "The slab's 3 methods with dispersion agree on the sign, and span 0.17 eV, or 16% of r²SCAN+rVV10's value. RPBE, without dispersion, has the same sign as r²SCAN+rVV10.", "zero_point_term_to_add_eV": {"r²SCAN+rVV10": 0.14}}, {"quantity": "reaction energy", "definition": "The energy of the products apart less that of the reactants apart. It's negative where the step releases energy. The surface after was relaxed from this path's end, and may not be in its lowest form.", "eV": {"r²SCAN+rVV10": 0.02, "CCSD(T) on a cluster": 0.08, "HSE06-D3(BJ)": 0.11, "rev-vdW-DF2": 0.05, "RPBE": 0.11, "ωB97M-V on a cluster": 0.01}, "agreement": "The slab's 3 methods with dispersion agree on the sign, and span 0.09 eV.", "zero_point_term_to_add_eV": {"r²SCAN+rVV10": -0.06}}, {"quantity": "reaction energy before anything leaves", "definition": "The energy of the path's end less that of the reactants apart.", "eV": {"r²SCAN+rVV10": -0.39, "CCSD(T) on a cluster": -0.31, "HSE06-D3(BJ)": -0.34, "rev-vdW-DF2": -0.33, "RPBE": 0.13, "ωB97M-V on a cluster": -0.38}, "agreement": "The slab's 3 methods with dispersion agree on the sign, and span 0.06 eV, or 15% of r²SCAN+rVV10's value. RPBE, without dispersion, has the opposite sign to r²SCAN+rVV10.", "zero_point_term_to_add_eV": {"r²SCAN+rVV10": -0.01}}, {"quantity": "desorption energy of what leaves", "definition": "The energy of the products apart less that of the path's end. It includes the surface's relaxation afterwards, and no barrier to it was searched for.", "eV": {"r²SCAN+rVV10": 0.41, "CCSD(T) on a cluster": 0.39, "HSE06-D3(BJ)": 0.45, "rev-vdW-DF2": 0.38, "RPBE": -0.02, "ωB97M-V on a cluster": 0.39}, "agreement": "The slab's 3 methods with dispersion agree on the sign, and span 0.07 eV, or 17% of r²SCAN+rVV10's value.", "zero_point_term_to_add_eV": {"r²SCAN+rVV10": -0.05}}], "rate_constants": {"about": "log₁₀ of rates in s⁻¹ over one saddle at one site, by harmonic transition-state theory. Each takes its method's energies, and r²SCAN+rVV10's quantum vibrations of the atoms that the zero-point terms cover, with those under 50 cm⁻¹ raised to that. The spread is that of the methods with dispersion. It isn't the whole error, since tunnelling, other paths, anharmonic motion and the other atoms' entropy are left out. None is given where a barrier is too low for the theory, or from a molecule that the method binds by under 3kT. They haven't been checked against measurements, and aren't rates of growth or etching.", "tables": [{"of": "From the gas over the saddle. It's for a free site and an ideal gas at 1 Torr, and holds while adsorbed molecules mostly desorb again. None is given where they would mostly fill the site. The products lie above this saddle, so the whole step can be far slower.", "rates": [{"celsius": 100, "log10_per_second": {"r²SCAN+rVV10": null, "CCSD(T) on a cluster": null, "HSE06-D3(BJ)": null, "rev-vdW-DF2": 2.8, "RPBE": -5.1, "ωB97M-V on a cluster": null}}, {"celsius": 200, "log10_per_second": {"r²SCAN+rVV10": 3.1, "CCSD(T) on a cluster": -0.2, "HSE06-D3(BJ)": 1.8, "rev-vdW-DF2": 2.2, "RPBE": -3.9, "ωB97M-V on a cluster": 0.9}, "spread_in_decades": 3.3}, {"celsius": 300, "log10_per_second": {"r²SCAN+rVV10": 2.6, "CCSD(T) on a cluster": -0.1, "HSE06-D3(BJ)": 1.5, "rev-vdW-DF2": 1.9, "RPBE": -3.2, "ωB97M-V on a cluster": 0.8}, "spread_in_decades": 2.7}, {"celsius": 400, "log10_per_second": {"r²SCAN+rVV10": 2.3, "CCSD(T) on a cluster": 0.0, "HSE06-D3(BJ)": 1.4, "rev-vdW-DF2": 1.7, "RPBE": -2.6, "ωB97M-V on a cluster": 0.7}, "spread_in_decades": 2.3}]}, {"of": "From the adsorbed complex over the saddle. The molecule can desorb instead, so this doesn't rank gases by how readily they react. The products lie above this saddle, so the whole step can be far slower.", "rates": [{"celsius": 100, "log10_per_second": {"r²SCAN+rVV10": 2.1, "CCSD(T) on a cluster": -1.0, "HSE06-D3(BJ)": 1.5, "rev-vdW-DF2": 3.3, "RPBE": 3.5, "ωB97M-V on a cluster": -0.3}, "spread_in_decades": 4.3}, {"celsius": 200, "log10_per_second": {"r²SCAN+rVV10": 4.1, "CCSD(T) on a cluster": 1.7, "HSE06-D3(BJ)": 3.7, "rev-vdW-DF2": 5.1, "RPBE": 5.3, "ωB97M-V on a cluster": 2.3}, "spread_in_decades": 3.4}, {"celsius": 300, "log10_per_second": {"r²SCAN+rVV10": 5.5, "CCSD(T) on a cluster": 3.5, "HSE06-D3(BJ)": 5.1, "rev-vdW-DF2": 6.3, "RPBE": 6.4, "ωB97M-V on a cluster": 4.0}, "spread_in_decades": 2.8}, {"celsius": 400, "log10_per_second": {"r²SCAN+rVV10": 6.5, "CCSD(T) on a cluster": 4.8, "HSE06-D3(BJ)": 6.1, "rev-vdW-DF2": 7.2, "RPBE": null, "ωB97M-V on a cluster": 5.1}, "spread_in_decades": 2.4}]}, {"of": "Backwards from the path's end over the saddle. The molecule can desorb instead, so this doesn't rank gases by how readily they react.", "rates": [{"celsius": 100, "log10_per_second": {"r²SCAN+rVV10": 8.7, "CCSD(T) on a cluster": 5.7, "HSE06-D3(BJ)": 7.7, "rev-vdW-DF2": 8.4, "RPBE": null, "ωB97M-V on a cluster": 6.1}, "spread_in_decades": 3.0}, {"celsius": 200, "log10_per_second": {"r²SCAN+rVV10": 9.2, "CCSD(T) on a cluster": 6.8, "HSE06-D3(BJ)": 8.5, "rev-vdW-DF2": 9.0, "RPBE": null, "ωB97M-V on a cluster": 7.2}, "spread_in_decades": 2.4}, {"celsius": 300, "log10_per_second": {"r²SCAN+rVV10": 9.6, "CCSD(T) on a cluster": 7.6, "HSE06-D3(BJ)": 8.9, "rev-vdW-DF2": 9.4, "RPBE": null, "ωB97M-V on a cluster": 7.9}, "spread_in_decades": 2.0}, {"celsius": 400, "log10_per_second": {"r²SCAN+rVV10": 9.8, "CCSD(T) on a cluster": 8.1, "HSE06-D3(BJ)": 9.3, "rev-vdW-DF2": 9.6, "RPBE": null, "ωB97M-V on a cluster": 8.4}, "spread_in_decades": 1.7}]}]}, "notes": ["A separate search over sites and conformers found no product of this equation alone that lies more than 0.05 eV below this path's.", "HSE06-D3(BJ)'s exact exchange is on VASP's coarser grid (PRECFOCK = Fast). "], "states": {"about": "All of these are r²SCAN+rVV10's, unless a key names another method. An atom's number is its place in the cell, and a bonded neighbour is any atom within about 1.3 times the sum of the covalent radii, which at a saddle can be a mere contact. Energies count from the surface before the step, with any arriving gas far away. An imaginary wavenumber is from DFT's curvature along a direction that the optimiser's model gave, so its size is roughly a lower limit. Stiff vibrations are the harmonic ones above 1300 cm⁻¹, of the atoms around the reacting bonds alone. A slab's gap and edges are those of the whole thin slab at its k-points, surface states and underside included, so they aren't the material's own. Where a molecule has no bound empty level, its LUMO is a state of its box. The dipole is the whole cell's, and is positive where its positive end is on top. Bader's charges are from VASP's smooth valence density, in basins that critic2 found, and in tests lay up to 0.23 e from those of our DFT code (about 6% of Si's, and 10% of H's). ", "in_order": [{"state": "the surface before the step", "is": "a minimum", "lengths_Å": {"H108–Br115": 4.09, "O104–H108": 0.97, "Ti112–Br115": 2.35}, "stiff_vibrations_per_cm": [3753], "bonded_neighbours_Å": {"O104": "H108 0.97, Si81 1.62", "H108": "O104 0.97", "Ti112": "O98 1.76, Br114 2.33, Br113 2.33, Br115 2.35", "Br115": "Ti112 2.35"}, "bader_charges_e": {"O104": -1.49, "H108": 0.69, "Ti112": 1.98, "Br115": -0.5}, "gap_eV": {"r²SCAN+rVV10": 3.53, "HSE06-D3(BJ)": 4.44}, "band_edges_from_the_vacuum_eV": {"r²SCAN+rVV10": {"highest_filled": -7.87, "lowest_empty": -4.33}, "HSE06-D3(BJ)": {"highest_filled": -8.37, "lowest_empty": -3.92}}, "dipole_e_Å": -0.15}, {"state": "the arriving gas", "is": "a molecule of H₂O", "lengths_Å": {"O116–H117": 0.96}, "stiff_vibrations_per_cm": [1629, 3778, 3882], "bonded_neighbours_Å": {"O116": "H117 0.96, H118 0.96", "H117": "O116 0.96"}, "bader_charges_e": {"O116": -1.25, "H117": 0.62}, "homo_lumo_gap_eV": {"r²SCAN+rVV10": 7.19, "HSE06-D3(BJ)": 7.95}}, {"state": "the adsorbed complex", "is": "a minimum off the path, the lowest that was found with the gas whole, which may lie at another site", "energy_eV": -1.07, "lengths_Å": {"O116–H117": 0.98, "O116–Ti112": 2.16, "H118–O105": 1.82}, "stiff_vibrations_per_cm": [1654, 3404, 3454, 3757], "bonded_neighbours_Å": {"O105": "H109 0.97, Si82 1.63", "Ti112": "O98 1.77, O116 2.16, Br114 2.38, Br113 2.38, Br115 2.45", "O116": "H117 0.98, H118 0.98, Ti112 2.16", "H117": "O116 0.98", "H118": "O116 0.98"}, "bader_charges_e": {"O105": -1.48, "Ti112": 2.06, "O116": -1.34, "H117": 0.68, "H118": 0.7, "sum over the atoms from the gas": 0.04}, "gap_eV": {"r²SCAN+rVV10": 2.71, "HSE06-D3(BJ)": 3.64}, "dipole_e_Å": -0.4}, {"state": "the path's start", "is": "a minimum", "energy_eV": -1.01, "lengths_Å": {"Ti112–O116": 2.14, "H117–O104": 1.68, "H108–Br115": 2.62, "O116–H117": 0.99, "O104–H108": 0.97, "Ti112–Br115": 2.46}}, {"state": "the saddle", "is": "a saddle", "energy_eV": -0.16, "lengths_Å": {"Ti112–O116": 1.84, "H117–O104": 1.03, "H108–Br115": 1.7, "O116–H117": 1.5, "O104–H108": 1.19, "Ti112–Br115": 3.61}, "angles_deg": {"H117–O116–Ti112": 120, "Br115–Ti112–O116": 76, "O116–H117–O104": 167, "H108–O104–H117": 98, "O104–H108–Br115": 168, "Ti112–Br115–H108": 74}, "stiff_vibrations_per_cm": [1479, 2600, 3481], "bonded_neighbours_Å": {"O104": "H117 1.03, H108 1.19, Si81 1.66", "H108": "O104 1.19, Br115 1.70", "Ti112": "O98 1.80, O116 1.84, Br114 2.33, Br113 2.34", "Br115": "H108 1.70", "O116": "H118 0.98, Ti112 1.84", "H117": "O104 1.03"}, "bader_charges_e": {"O104": -1.44, "H108": 0.5, "Ti112": 2.09, "Br115": -0.58, "O116": -1.24, "H117": 0.7}, "gap_eV": {"r²SCAN+rVV10": 2.5, "HSE06-D3(BJ)": 3.35}, "dipole_e_Å": -0.59}, {"state": "the path's end", "is": "a minimum", "energy_eV": -0.39, "lengths_Å": {"Ti112–O116": 1.78, "H117–O104": 0.98, "H108–Br115": 1.45, "O116–H117": 1.75, "O104–H108": 1.87, "Ti112–Br115": 5.08}, "stiff_vibrations_per_cm": [2279, 3250, 3428], "bonded_neighbours_Å": {"O104": "H117 0.98, Si81 1.62", "H108": "Br115 1.45", "Ti112": "O116 1.78, O98 1.79, Br114 2.34, Br113 2.35", "Br115": "H108 1.45", "O116": "H118 0.99, Ti112 1.78", "H117": "O104 0.98"}, "bader_charges_e": {"O104": -1.5, "H108": 0.24, "Ti112": 2.08, "Br115": -0.24, "O116": -1.23, "H117": 0.7}, "gap_eV": {"r²SCAN+rVV10": 3.57, "HSE06-D3(BJ)": 4.59}, "dipole_e_Å": -0.32}, {"state": "the surface after the step", "is": "a minimum", "lengths_Å": {"Ti112–O116": 1.77, "H117–O104": 0.97, "O116–H117": 1.81}, "stiff_vibrations_per_cm": [3235, 3582], "bonded_neighbours_Å": {"O104": "H117 0.97, Si81 1.60", "Ti112": "O116 1.77, O98 1.79, Br114 2.34, Br113 2.36", "O116": "H118 0.99, Ti112 1.77", "H117": "O104 0.97"}, "bader_charges_e": {"O104": -1.5, "Ti112": 2.09, "O116": -1.23, "H117": 0.69}, "gap_eV": {"r²SCAN+rVV10": 3.95, "HSE06-D3(BJ)": 4.9}, "band_edges_from_the_vacuum_eV": {"r²SCAN+rVV10": {"highest_filled": -7.92, "lowest_empty": -3.97}, "HSE06-D3(BJ)": {"highest_filled": -8.45, "lowest_empty": -3.55}}, "dipole_e_Å": -0.27}, {"state": "the leaving gas", "is": "a molecule of HBr", "lengths_Å": {"H108–Br115": 1.42}, "stiff_vibrations_per_cm": [2650], "bonded_neighbours_Å": {"H108": "Br115 1.42", "Br115": "H108 1.42"}, "bader_charges_e": {"H108": 0.13, "Br115": -0.13}, "homo_lumo_gap_eV": {"r²SCAN+rVV10": 6.78, "HSE06-D3(BJ)": 7.31}}]}, "structures": {"about": "Positions in Å of the reacting groups and the atoms that hold them, with the vacuum along +z. The slab is periodic in its plane, so two bonded atoms may be printed a cell apart. The minima and saddles are r²SCAN+rVV10's.", "the path's start": "Si81 5.14 12.29 12.78; O98 1.25 11.20 13.76; O104 5.00 11.62 14.28; H108 4.87 12.25 15.01; Ti112 1.32 10.95 15.50; Br113 -0.71 12.06 16.13; Br114 0.57 8.75 16.03; Br115 2.75 12.70 16.48; O116 3.21 9.96 15.32; H117 3.93 10.48 14.87; H118 3.28 9.05 14.99", "the saddle": "Si81 5.14 12.36 12.76; O98 1.21 11.04 13.96; O104 5.01 11.82 14.32; H108 4.45 12.63 15.01; Ti112 1.79 10.36 15.52; Br113 0.91 11.39 17.43; Br114 0.88 8.22 15.66; Br115 3.39 13.57 15.95; O116 3.58 10.00 15.29; H117 4.47 11.00 14.62; H118 3.92 9.14 14.95", "the path's end": "Si81 5.12 12.32 12.82; O98 1.26 11.07 13.88; O104 5.04 11.82 14.36; H108 4.62 13.38 15.29; Ti112 1.80 10.32 15.41; Br113 1.78 11.96 17.10; Br114 0.37 8.53 15.87; Br115 4.28 14.74 15.65; O116 3.46 9.74 15.16; H117 4.47 11.07 14.63; H118 3.97 9.01 14.73"}, "run_times": ["search for the lowest product with the learned potential PET-MAD and D3(BJ), 2 runs (117 to 118 atoms): 458 to 555 s each on 16 vCPUs (AMD EPYC).", "first guesses at the step's saddles with the learned potential PET-MAD and D3(BJ), 2 runs (117 to 118 atoms): 356 to 438 s each on 16 vCPUs (AMD EPYC, Intel Xeon).", "relaxations with a learned potential, and not DFT, 3 runs (115 to 118 atoms): 17 to 45 s each on one shared H100.", "checks of the proposed structures with the learned potential PET-MAD and D3(BJ), 3 runs (117 to 118 atoms): 36 to 446 s each on 8 vCPUs (AMD EPYC, Intel Xeon).", "search for the step's paths with the learned potential PET-MAD and D3(BJ) (118 atoms): 3,103 s on 16 vCPUs (AMD EPYC).", "searches for saddles and their ends with a learned potential, and not DFT, 3 runs (118 atoms): 34 to 252 s each on one shared H100.", "single points of a molecule or a capped cluster in HSE06-D3(BJ), ωB97M-V, r²SCAN+rVV10, in a triple-zeta basis, in PySCF, 4 runs (2 to 13 atoms): 9 to 126 s each on 8 vCPUs (AMD EPYC).", "CCSD(T) of a molecule or a capped cluster in a triple-zeta basis, with MP2 in a quadruple-zeta one, in PySCF, 2 runs (12 to 13 atoms): 1,487 to 1,544 s each on 16 vCPUs (AMD EPYC, Intel Xeon).", "CCSD(T) of a molecule or a capped cluster in a triple-zeta basis, with MP2 in a quadruple-zeta one, in PySCF, 2 runs (2 to 3 atoms): 9 s each on 8 vCPUs (AMD EPYC).", "single points of a molecule or a capped cluster in HSE06-D3(BJ), ωB97M-V, r²SCAN+rVV10, in a triple-zeta basis, in PySCF, 3 runs (15 atoms): 110 to 149 s each on 16 vCPUs (AMD EPYC).", "CCSD(T) of a molecule or a capped cluster in a triple-zeta basis, with MP2 in a quadruple-zeta one, in PySCF, in which at least one calculation stopped for want of memory, 3 runs (15 atoms): 64 to 144 s each on 16 vCPUs (AMD EPYC, Intel Xeon).", "CCSD(T) of a molecule or a capped cluster in a triple-zeta basis, with MP2 in a quadruple-zeta one, in PySCF, 3 runs (15 atoms): 1,692 to 1,805 s each on 32 vCPUs (AMD EPYC, Intel Xeon)."]}